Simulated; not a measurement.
{"formula": "SrIrCu2", "space_group": "R3m", "property": "relaxed structure and formation energy", "method": {"name": "r²SCAN", "program": "dft", "known_error": "On alloys and other crystals with few anions or none in our tests, it missed measured formation enthalpies by 0.05 eV per atom and volumes by 1.5% on average. Its competing phases and elements may have used any of our builds. Put on one zero, their energies agreed within 0.13 meV per atom in nine of ten, but about one magnetic run in fifty ended in another state."}, "notes": ["A learned potential took the relaxation's first steps, and DFT finished it. No distortion of lower symmetry was looked for, except any that an order of spins or orbitals brings, so the crystal may be unstable against one.", "The values with spin–orbit coupling rest on a further run, with no atom moved. All the others leave it out.", "The hull is built from a list of measured and predicted phases of these elements, in the same method. Most of those were relaxed by a learned potential and then loosely by DFT, which in a few left the potential's cell as it was.", "In our tests the cohesive energies of 22 transition metals missed by 0.4 eV per atom on average, and a compound carries its elements' errors in proportion.", "The states at the Fermi level are averaged over about 0.1 eV.", "A label such as Cu1 counts that element's sites, in the structure's order.", "The formation energy is relative to fcc Sr (ferromagnetic in r²SCAN, unlike the real metal; the moments lower that metal by about 8 meV per Sr atom), fcc Ir and fcc Cu.", "Our list of phases has no other structure of this formula, so none was compared."], "values": {"formation_energy_eV_per_atom": -0.097, "energy_above_hull_meV_per_atom": 89, "cohesive_energy_eV_per_atom": 4.27, "band_gap_eV": 0.0, "states_at_fermi_level_per_eV_per_atom": 0.43, "unenhanced_sommerfeld_coefficient_mJ_per_K2_per_mol_of_atoms": 1.02, "density_g_per_cm3": 8.24, "volume_Å3_per_atom": 20.51, "magnetic_order": "none", "formation_energy_with_spin_orbit_eV_per_atom": -0.091, "band_gap_with_spin_orbit_eV": 0.0, "states_at_fermi_level_with_spin_orbit_per_eV_per_atom": 0.53, "dimensions_of_bonding": 3, "is_polar": true, "nearest_neighbours_Å": {"Ir–Cu": 2.47, "Cu–Cu": 2.5, "Sr–Cu": 2.85}, "neighbours": {"Sr": "10 Cu (1 at 2.85 and 9 at 3.40 to 3.69 Å) and 4 Ir (1 at 2.93 and 3 at 3.35 Å)", "Ir": "6 Cu (3 at 2.47 and 3 at 2.53 Å) and 4 Sr (1 at 2.93 and 3 at 3.35 Å)", "Cu1": "3 Ir at 2.47 Å, 3 Cu at 2.50 Å and 6 Sr (3 at 3.48 and 3 at 3.69 Å) [distorted icosahedron]", "Cu2": "3 Cu at 2.50 Å, 3 Ir at 2.53 Å and 4 Sr (1 at 2.85 and 3 at 3.40 Å)"}, "lowest_mixture_of_other_formulas": [{"formula": "SrCu13", "space_group": "Fm-3c", "share_of_atoms": 0.538, "formation_energy_eV_per_atom": -0.031, "structure_is_by_analogy": true}, {"formula": "SrIr", "space_group": "P6_3/mmc", "share_of_atoms": 0.346, "formation_energy_eV_per_atom": -0.361, "structure_is_by_analogy": true}, {"formula": "SrIr2", "space_group": "P4_132", "share_of_atoms": 0.115, "formation_energy_eV_per_atom": -0.379, "structure_is_from": "our own calculations"}], "energy_above_that_mixture_meV_per_atom": 89}, "structure": {"cell": {"a": 4.268, "c": 15.598}, "sites": [["Sr", "3a", 0, 0, 0], ["Ir", "3a", 0, 0, 0.1876], ["Cu", "3a", 0, 0, 0.5095], ["Cu", "3a", 0, 0, 0.8173]], "relaxed_in": "r²SCAN", "before_relaxation": {"source": "a calculated one from the Alexandria database", "space_group": "R3m", "cell": {"a": 4.312, "c": 15.69}, "sites": [["Sr", "3a", 0, 0, 0], ["Ir", "3a", 0, 0, 0.1889], ["Cu", "3a", 0, 0, 0.5098], ["Cu", "3a", 0, 0, 0.8157]]}}, "notes_on_the_results": {"notes": ["No lower state came from starting with parallel or opposed spins."]}, "run_times": {"relaxation_and_ground_state": ["The learned potential PET-MAD, first guess at the structure, which DFT may not use (4 atoms): 10 s on 4 vCPUs (AMD EPYC).", "r²SCAN single point, 8 runs: from 4 s (4 atoms, 448 k-points, light settings) to 22 s (8 atoms, 224 k-points, spin-polarised, light settings) on 4 vCPUs (AMD EPYC), summing to 69 s.", "r²SCAN single point (8 atoms, 256 k-points, spin-polarised, light settings): 26 s on 16 vCPUs (Intel Xeon).", "r²SCAN relaxation (4 atoms, 675 k-points, 6 steps): 8 s on 4 vCPUs (AMD EPYC).", "r²SCAN relaxation (4 atoms, 2,560 k-points, 5 steps): 12 s on 16 vCPUs (AMD EPYC).", "r²SCAN single point with band energies (4 atoms, 675 k-points, bands at 264 k-points): 30 s on 4 vCPUs (Intel Xeon).", "r²SCAN single point with density of states (4 atoms, 1,960 k-points): 40 s on 4 vCPUs (Intel Xeon).", "r²SCAN+SOC single point with density of states (4 atoms, 1,960 k-points): 12 s on 16 vCPUs (AMD EPYC).", "Together these used 24 vCPU-minutes."]}}